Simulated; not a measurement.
{"formula": "ZnInRhO4", "space_group": "Imma", "property": "band gap", "method": {"name": "HSE06, without phonons or spin–orbit coupling, but for the values that name the coupling", "program": "dft"}, "notes": ["If this gap lies between the filled and the empty d levels of Rh, excitations within that shell can absorb light far below it.", "Coordinates of k are in the reciprocal axes of the conventional cell."], "values": {"band_gap_eV": 2.63, "gap_type": "direct", "valence_top_at": "zone-boundary point k = (0, 0, 1)", "conduction_bottom_at": "zone-boundary point k = (0, 0, 1)", "least_direct_gap_eV": 2.63, "band_gap_with_spin_orbit_eV": 2.64}, "structure": {"cell": {"a": 6.138, "b": 6.215, "c": 8.686}, "sites": [["Zn", "4e", 0, 0.25, 0.6192], ["In", "4a", 0, 0, 0], ["Rh", "4c", 0.25, 0.25, 0.25], ["O", "8h", 0, 0.0243, 0.2501], ["O", "8i", 0.2402, 0.25, 0.0122]], "relaxed_in": "r²SCAN", "starting_structure": "a calculated one from the Alexandria database"}, "ground_state": {"method": "r²SCAN", "program": "dft", "energy_above_hull_meV_per_atom": 30, "band_gap_eV": 1.11, "magnetic_order": "none"}, "notes_on_the_results": {"notes": ["The gap with spin–orbit coupling is HSE06's, plus the 0.01 eV that the coupling adds to the gap in r²SCAN on this structure."], "on_the_method": {"known_error": "In our tests on 13 compounds of Ru, Rh or Os without moments, to which it gave under 2.3 eV, HSE06's gap was always wider than the measured one, by 0.35 eV on average."}}, "run_times": {"this_property": ["HSE06 single point with band energies (14 atoms, 108 k-points, bands at 4 k-points): 49 s on 16 vCPUs (AMD EPYC).", "r²SCAN+SOC single point with band energies (14 atoms, 4×4×4 k-mesh, with a search for the band edges over many further k-points): 13 s on 16 vCPUs (AMD EPYC).", "Together these used 17 vCPU-minutes.", "Of these, the runs added for a study of the band edges with spin–orbit coupling (methods run: r²SCAN+SOC) used 3.5 vCPU-minutes.", "A calculation may also rest on runs that weren't added for it."]}}